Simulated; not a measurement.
{"formula": "InSiP3", "space_group": "Pnma", "property": "Bader charges", "method": {"name": "r²SCAN, with Bader's analysis of the density", "program": "our DFT code", "known_error": "In our tests on over 100 crystals, our DFT code's and VASP's mean charges of an element differed by 0.01 e in the median, and by about 0.3 e at most, in perchlorates, where our DFT code's match a calculation with all the electrons."}, "notes": ["Sites are numbered by element in the order of the structure's list, and are given only where an element's atoms differ by 0.05 e or more.", "A Bader charge is not an oxidation state: in a salt it's usually smaller, and in an alloy it also counts how the atoms share the space.", "Our own script averages the atoms' charges, and gives any maximum of the density on a bond between two like atoms of a non-metal or metalloid to those atoms."], "caution": "The crystal's structure or ground state is in some doubt; see the notes after the results.", "values": {"mean_charges_e": {"In": 1.08, "Si": 2.06, "P": -1.04}, "charges_of_unlike_sites_e": {"P1": -1.41, "P2": -0.86}, "mean_basin_volumes_Å3": {"In": 17.5, "Si": 8.9, "P": 25.4}}, "structure": {"cell": {"a": 6.124, "b": 10.182, "c": 6.58}, "sites": [["In", "4a", 0, 0, 0], ["Si", "4c", 0.0005, 0.25, 0.4199], ["P", "4c", 0.1296, 0.25, 0.1011], ["P", "8d", 0.0968, 0.0665, 0.5927]], "relaxed_in": "r²SCAN", "starting_structure": "a calculated one from the Alexandria database"}, "ground_state": {"method": "r²SCAN", "program": "our DFT code", "energy_above_hull_meV_per_atom": 19, "magnetic_order": "none"}, "notes_on_the_results": {"notes": ["The remaining notes are on the crystal's structure and ground state.", "In r²SCAN, a gap as narrow as this crystal's is often half the real one, or less."]}, "run_times": {"this_property": ["Our DFT code, r²SCAN single point with Bader charges (20 atoms, 90 k-points): 40 s on 4 vCPUs (AMD EPYC)."]}}